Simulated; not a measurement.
{"material": "Tl(0001) on PbWO₄(101) (scheelite structure)", "family": "metal films on oxides and halides", "design": {"metal": "Tl(0001)", "substrate": "PbWO4(101)"}, "interface": "Tl(0001) on PbWO₄(101) (scheelite structure)", "metal_structure": "hcp", "model": "A clean film on a clean face, at 0 K. It is strained to a common cell with at least six of its atoms to a layer, and never to a smaller one or a multiple of that, even where the two lattices match, so it usually meets the face at many different sites. The work of adhesion is the work to part them, or twice the metal's surface energy if that is less. The contact angle follows from it by the Young–Dupré equation.", "method": "r²SCAN+rVV10 with PAW at 450 eV, in the DFT code. The learned potential PET-MAD searched for the face's reconstruction and the film's placing, and DFT relaxed the lowest that it found, with the ceramic's lower half held and the film's outer layers rigid. There is no dipole correction. Each material's crystal and surface energy, and an insulator's band edges, were calculated once beforehand, and aren't among this design's timed runs.", "check_against_measurements": {"summary": "The work of adhesion was compared with published wetting, mostly read at second hand (Harding 1970, Ogino 1973, Li 1992, Gladkikh 2015, and others). Nearly all is of liquid drops, whose works were divided by 0.78, the median ratio of the liquids' measured tensions to the calculated surface energies. On 46 pairs, changes were 0.73 J/m² off, against 0.84 for predicting none, but changes of substrate alone were no better than predicting none, and Fe, Co and Ni on silica came out about 1 J/m² too low. So the least change is supported only for a change of metal. A single contact angle, fitted to all pairs, does better, at 0.60. Pairs that reacted in the laboratory were left out, though some are allowed here, such as Ti on MgO. The angle was not scored, and the height and the barrier are unchecked. Three pairs that were found later, on Y₂O₃ and BaTiO₃, were missed by 0.4 to 0.6 J/m², and leave those figures nearly as they are. Only 16 of the listed crystals were compared, so the rest are unchecked, as are films of Sb, Bi and compounds.", "properties": {"work of adhesion": {"bar": "missed, with an error in a change of 0.73 J/m² where at most 0.45 was allowed, and 73% of signs right where 80% were needed", "least_change_taken_as_resolved": "0.8 J/m²"}}, "failed": {"a work of adhesion's change between two substrates": "an error in a change of 0.68 J/m², against a bar of 0.45 and 0.60 for predicting no change"}}, "warnings": ["There is no Hubbard U, and no spin unless the metal is a magnet, so electrons that pass to the oxide's cations are poorly described.", "There is no spin–orbit coupling, which weakens the bonds of metallic bismuth, and lowers the conduction edge of a compound of lead or bismuth."], "work_of_adhesion_J_per_m2": 0.39, "work_to_part_J_per_m2": 0.39, "work_to_part_before_sides_relax_J_per_m2": 0.44, "work_to_part_by_PET_MAD_J_per_m2": 0.27, "given_back_as_sides_relax_J_per_m2": {"film": 0.03, "ceramic": 0.02}, "contact_angle_degrees": 100, "metal_surface_energy_J_per_m2": 0.47, "ceramic_surface_energy_mean_of_both_faces_J_per_m2": 0.5, "first_layer_above_highest_ceramic_atom_angstrom": 2.67, "first_layer_to_nearest_ceramic_atom": {"Tl–Pb": {"least_angstrom": 3.29, "mean_angstrom": 3.75, "film_atoms": 10, "film_atoms_near_the_least": 5, "near_means_within_angstrom": 0.35}, "Tl–O": {"least_angstrom": 2.83, "mean_angstrom": 3.36, "film_atoms": 10, "film_atoms_near_the_least": 4, "near_means_within_angstrom": 0.35}, "Tl–W": {"least_angstrom": 3.83, "mean_angstrom": 4.53, "film_atoms": 10, "film_atoms_near_the_least": 2, "near_means_within_angstrom": 0.35}}, "in_the_top_angstrom_of_a_cell_of_the_bare_face": "3 O and 1 Pb", "area_angstrom2": 107.3, "film_principal_strains": [0.0421, -0.0233], "angle_as_laid_between_film_shortest_in_plane_bond_and_face_shortest_repeat_degrees": 10.5, "k_mesh": [4, 2, 1], "electron_barrier_with_HSE06_edges_eV": 1.53, "ceramic_HSE06_gap_on_its_mesh_eV": 4.36, "barrier_range_over_the_middle_atoms_eV": 0.2, "barrier_definition": "The bulk's HSE06 conduction edge, lined up on the electrostatic potential at the slab's middle atoms, less the slab's r²SCAN+rVV10 Fermi level. The range is the span of those atoms' line-ups. That span is between single sites of a thin, relaxed slab, and isn't the mean's error. In 173 test designs the innermost atoms alone moved the mean by at most about 0.25 eV.", "bulk_HSE06_and_r2SCAN_edges_seconds_on_16_CPUs": 376, "crystals": ["PbWO₄ is indexed in I41/a, with a = 5.452 Å, c = 11.933 Å, as DFT relaxed it. It started from the Crystallography Open Database's entry 9009813, which PET-MAD relaxed first."], "structure_relaxed_by_PET_MAD": {"cell_angstrom": [[-5.011, 5.035, 0.0], [-11.289, -10.07, 0.0], [0.0, 0.0, 30.792]], "elements": ["Pb", "Pb", "Pb", "O", "O", "O", "O", "O", "O", "O", "O", "O", "W", "W", "W", "O", "O", "O", "O", "O", "O", "W", "W", "W", "O", "O", "O", "O", "O", "O", "O", "O", "O", "Pb", "Pb", "Pb", "Pb", "Pb", "Pb", "O", "O", "O", "O", "O", "O", "O", "O", "O", "W", "W", "W", "O", "O", "O", "O", "O", "O", "W", "W", "W", "O", "O", "O", "O", "O", "O", "O", "O", "O", "Pb", "Pb", "Pb", "Tl", "Tl", "Tl", "Tl", "Tl", "Tl", "Tl", "Tl", "Tl", "Tl", "Tl", "Tl", "Tl", "Tl", "Tl", "Tl", "Tl", "Tl", "Tl", "Tl", "Tl", "Tl", "Tl", "Tl", "Tl", "Tl", "Tl", "Tl", "Tl", "Tl", "Tl", "Tl", "Tl", "Tl", "Tl", "Tl", "Tl", "Tl", "Tl", "Tl"], "positions_angstrom": [[-8.578, -5.43, 5.634], [-15.682, -5.43, 5.634], [-6.486, -0.395, 5.634], [-8.982, -1.136, 5.5], [-11.074, -6.171, 5.5], [-1.878, -1.136, 5.5], [-11.712, -1.904, 6.036], [-13.804, -6.939, 6.036], [-4.608, -1.904, 6.036], [-13.634, -4.142, 6.412], [-4.438, 0.892, 6.412], [-6.531, -4.142, 6.412], [-10.054, -1.877, 6.676], [-12.147, -6.912, 6.676], [-2.95, -1.877, 6.676], [-9.478, -3.591, 6.914], [-11.57, -8.626, 6.914], [-7.385, 1.444, 6.914], [-9.138, -6.584, 7.589], [-4.953, 3.486, 7.589], [-7.046, -1.549, 7.589], [-13.568, -3.242, 7.921], [-4.372, 1.792, 7.921], [-6.465, -3.242, 7.921], [-9.942, -0.999, 8.24], [-12.035, -6.034, 8.24], [-2.839, -0.999, 8.24], [-11.941, -3.136, 8.644], [-2.745, 1.899, 8.644], [-4.838, -3.136, 8.644], [-14.589, -4.162, 9.067], [-5.393, 0.873, 9.067], [-7.486, -4.162, 9.067], [-10.022, -4.692, 9.182], [-0.826, 0.343, 9.182], [-7.93, 0.343, 9.182], [-11.397, -1.141, 10.335], [-13.489, -6.175, 10.359], [-4.292, -1.125, 10.347], [-8.988, -6.79, 10.603], [-4.791, 3.285, 10.54], [-6.888, -1.744, 10.519], [-9.552, -2.77, 10.995], [-11.647, -7.806, 11.035], [-7.466, 2.27, 11.003], [-11.468, -4.943, 11.43], [-2.29, 0.091, 11.448], [-9.415, 0.109, 11.408], [-10.015, -7.67, 11.75], [-5.821, 2.406, 11.689], [-7.904, -2.631, 11.673], [-14.415, -4.315, 12.058], [-5.231, 0.725, 12.009], [-7.291, -4.305, 12.002], [-11.993, -2.367, 12.735], [-2.806, 2.683, 12.714], [-4.905, -2.306, 12.666], [-11.39, -4.048, 12.978], [-2.219, 0.998, 12.989], [-9.338, 1.043, 12.933], [-7.835, -1.729, 13.199], [-9.942, -6.772, 13.288], [-5.737, 3.293, 13.224], [-9.758, -3.962, 13.691], [-11.872, -8.998, 13.692], [-7.715, 1.096, 13.661], [-12.414, -4.842, 14.196], [-3.291, 0.25, 14.192], [-5.381, -4.716, 14.167], [-7.863, -5.519, 13.933], [-15.061, -5.565, 13.954], [-5.887, -0.477, 13.924], [-9.208, 0.667, 16.644], [-6.626, -1.858, 17.157], [-7.506, -5.242, 17.339], [-9.917, -2.758, 16.654], [-10.96, -6.211, 16.127], [-11.423, -9.671, 17.136], [-13.192, -3.576, 16.972], [-13.987, -7.304, 17.131], [-3.275, -0.71, 16.683], [-5.901, 1.82, 17.021], [-7.981, 2.452, 19.748], [-5.431, -0.055, 19.79], [-6.156, -3.612, 19.909], [-8.727, -1.069, 19.755], [-9.591, -4.528, 19.733], [-10.272, -7.938, 19.748], [-11.95, -2.107, 19.884], [-12.801, -5.544, 19.742], [-13.518, -9.148, 19.852], [-16.024, -6.582, 19.851], [-9.213, 0.809, 22.534], [-6.707, -1.708, 22.534], [-7.461, -5.232, 22.534], [-9.967, -2.715, 22.534], [-10.721, -6.239, 22.534], [-11.476, -9.764, 22.534], [-13.227, -3.722, 22.534], [-13.981, -7.246, 22.534], [-3.447, -0.701, 22.534], [-5.953, 1.816, 22.534], [-7.874, 2.32, 25.292], [-5.369, -0.198, 25.292], [-6.123, -3.722, 25.292], [-8.629, -1.205, 25.292], [-9.383, -4.729, 25.292], [-10.138, -8.253, 25.292], [-11.889, -2.212, 25.292], [-12.643, -5.736, 25.292], [-13.398, -9.26, 25.292], [-15.903, -6.743, 25.292]]}, "structure_relaxed_by_DFT": {"cell_angstrom": [[-5.011, 5.035, 0.0], [-11.289, -10.07, 0.0], [0.0, 0.0, 30.792]], "elements": ["Pb", "Pb", "Pb", "O", "O", "O", "O", "O", "O", "O", "O", "O", "W", "W", "W", "O", "O", "O", "O", "O", "O", "W", "W", "W", "O", "O", "O", "O", "O", "O", "O", "O", "O", "Pb", "Pb", "Pb", "Pb", "Pb", "Pb", "O", "O", "O", "O", "O", "O", "O", "O", "O", "W", "W", "W", "O", "O", "O", "O", "O", "O", "W", "W", "W", "O", "O", "O", "O", "O", "O", "O", "O", "O", "Pb", "Pb", "Pb", "Tl", "Tl", "Tl", "Tl", "Tl", "Tl", "Tl", "Tl", "Tl", "Tl", "Tl", "Tl", "Tl", "Tl", "Tl", "Tl", "Tl", "Tl", "Tl", "Tl", "Tl", "Tl", "Tl", "Tl", "Tl", "Tl", "Tl", "Tl", "Tl", "Tl", "Tl", "Tl", "Tl", "Tl", "Tl", "Tl", "Tl", "Tl", "Tl", "Tl"], "positions_angstrom": [[-8.578, -5.43, 5.634], [-15.682, -5.43, 5.634], [-6.486, -0.395, 5.634], [-8.982, -1.136, 5.5], [-11.074, -6.171, 5.5], [-1.878, -1.136, 5.5], [-11.712, -1.904, 6.036], [-13.804, -6.939, 6.036], [-4.608, -1.904, 6.036], [-13.634, -4.142, 6.412], [-4.438, 0.892, 6.412], [-6.531, -4.142, 6.412], [-10.054, -1.877, 6.676], [-12.147, -6.912, 6.676], [-2.95, -1.877, 6.676], [-9.478, -3.591, 6.914], [-11.57, -8.626, 6.914], [-7.385, 1.444, 6.914], [-9.138, -6.584, 7.589], [-4.953, 3.486, 7.589], [-7.046, -1.549, 7.589], [-13.568, -3.242, 7.921], [-4.372, 1.792, 7.921], [-6.465, -3.242, 7.921], [-9.942, -0.999, 8.24], [-12.035, -6.034, 8.24], [-2.839, -0.999, 8.24], [-11.941, -3.136, 8.644], [-2.745, 1.899, 8.644], [-4.838, -3.136, 8.644], [-14.589, -4.162, 9.067], [-5.393, 0.873, 9.067], [-7.486, -4.162, 9.067], [-10.022, -4.692, 9.182], [-0.826, 0.343, 9.182], [-7.93, 0.343, 9.182], [-11.404, -1.135, 10.384], [-13.498, -6.172, 10.396], [-4.299, -1.126, 10.397], [-8.977, -6.787, 10.501], [-4.792, 3.29, 10.494], [-6.889, -1.741, 10.484], [-9.551, -2.773, 10.943], [-11.64, -7.814, 10.939], [-7.462, 2.267, 10.945], [-11.475, -4.943, 11.337], [-2.282, 0.099, 11.347], [-9.4, 0.106, 11.328], [-10.001, -7.679, 11.654], [-5.816, 2.402, 11.649], [-7.905, -2.631, 11.644], [-14.376, -4.306, 11.98], [-5.194, 0.734, 11.963], [-7.27, -4.295, 11.965], [-11.983, -2.351, 12.639], [-2.77, 2.702, 12.637], [-4.892, -2.326, 12.632], [-11.377, -4.035, 12.886], [-2.176, 1.013, 12.894], [-9.305, 1.02, 12.876], [-7.839, -1.715, 13.155], [-9.938, -6.759, 13.166], [-5.735, 3.302, 13.171], [-9.731, -3.945, 13.566], [-11.814, -8.988, 13.556], [-7.662, 1.093, 13.556], [-12.412, -4.799, 14.088], [-3.232, 0.266, 14.087], [-5.329, -4.776, 14.082], [-7.903, -5.528, 13.928], [-15.015, -5.537, 13.961], [-5.843, -0.473, 13.952], [-9.137, 0.68, 16.687], [-6.716, -1.971, 16.894], [-7.409, -5.268, 17.172], [-9.946, -2.766, 16.462], [-10.798, -6.282, 16.479], [-11.555, -9.7, 16.946], [-13.224, -3.699, 16.751], [-14.004, -7.358, 16.858], [-3.444, -0.742, 16.726], [-5.956, 1.94, 16.641], [-7.93, 2.403, 19.462], [-5.495, -0.079, 19.391], [-6.114, -3.606, 19.591], [-8.746, -1.172, 19.443], [-9.538, -4.622, 19.44], [-10.232, -8.065, 19.472], [-11.944, -2.224, 19.529], [-12.739, -5.647, 19.424], [-13.534, -9.194, 19.533], [-15.999, -6.666, 19.494], [-9.248, 0.836, 22.077], [-6.743, -1.682, 22.077], [-7.497, -5.206, 22.077], [-10.003, -2.689, 22.077], [-10.757, -6.213, 22.077], [-11.512, -9.738, 22.077], [-13.263, -3.696, 22.077], [-14.017, -7.22, 22.077], [-3.483, -0.675, 22.077], [-5.988, 1.843, 22.077], [-7.91, 2.346, 24.835], [-5.405, -0.171, 24.835], [-6.159, -3.696, 24.835], [-8.665, -1.178, 24.835], [-9.419, -4.703, 24.835], [-10.174, -8.227, 24.835], [-11.925, -2.185, 24.835], [-12.679, -5.71, 24.835], [-13.433, -9.234, 24.835], [-15.939, -6.717, 24.835]]}, "run_times": ["search of a film's placings with PET-MAD (112 atoms): 158 s on 16 vCPUs (AMD EPYC).", "r²SCAN+rVV10 relaxation of a slab, 5 runs (40 to 112 atoms): 61 to 453 s each on 16 vCPUs (AMD EPYC, Intel Xeon).", "r²SCAN+rVV10 levels of a slab (112 atoms): 75 s on 16 vCPUs (AMD EPYC)."]}